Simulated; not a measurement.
{"step": "NH* → H* + N*", "face": "IrSi(011)", "about": "Part of a network of reactions for the thermal atomic layer deposition of IrSi on itself. The slab was cut from the crystal at rev-vdW-DF2's lattice (a = 5.556, b = 3.295, c = 6.265 Å), and is 7.4 Å thick, with its lowest 50% of atoms held and Si outermost. In rev-vdW-DF2 it had the lowest surface energy, by only 1 to 3%, of 38 endings of 9 low-index faces that aren't polar, each in its smallest cell, at chemical potentials midway between those of the film's equilibria with its two neighbouring solids. In rev-vdW-DF2's tests of this slab with Cl, CO and an adatom, a finer k-mesh than the energies' moved an energy of adsorption by up to 0.03 eV (1.6%), and more held layers by 0.07 eV (4.1%), where the percentages are of those energies' mean size.", "method": "Plane-wave PAW DFT in our DFT code. rev-vdW-DF2 made the structures and vibrations, from starts that learned potentials proposed, and r²SCAN+rVV10, optB88-vdW and RPBE are single points on those structures. optB88-vdW is close kin to rev-vdW-DF2, so their agreement shows little, and RPBE has no dispersion, so it binds large fragments too weakly. A star marks what is adsorbed. Each fragment is alone in its cell on a clean face, where a film that grows is crowded and rough. Energies are electronic, with no zero-point energy unless they say so. The slab is Ir48Si48, with its lowest 48 atoms held, in a cell of 1.57 nm² by 22.5 Å, with a dipole correction. Its k-mesh is 2×2 shifted for structures and 2×2 shifted for energies, which are extrapolated from a Gaussian smearing of 0.2 eV. Each energy had a search for lower electronic states. rev-vdW-DF2's also tested for a magnet, and the other methods have spin only where it found one. Wavenumbers are with the slab held still, so by the reduced mass the stretch of a bond to one of its atoms is too low, by up to about half where that atom is much the lighter. Reactants and products are each at their lowest found, and apart, from runs that aren't among those timed here. Atoms count as bonded within 1.22 times the sum of their covalent radii plus 0.1 Å, and hollows of different stacking aren't told apart.", "search": "The learned potential PET-MAD began 18 scans and 40 guesses with the bonds half made, and refined the lowest, which it also tried at 24 other places. Another learned potential climbed from 32 copies of the lowest tops. DFT tried 2 of the lowest paths, and a lower one may exist. Moves between sites and conformers are taken to be faster than the step. One calculator jumped between all these structures, which is the likely cause of any warning on its trajectory's energy.", "known_errors": ["Against 15 barriers of small molecules on Ru, Rh, Ir and NiAl, derived from measurements (three are those of functionals that match molecular beams, one of them RPBE), the mean absolute error was 0.41 eV (46% of the mean size) in rev-vdW-DF2, 0.50 (55%) in r²SCAN+rVV10, 0.35 (39%) in optB88-vdW and 0.16 (18%) in RPBE. On average rev-vdW-DF2 put the 7 from the gas 0.56 eV (77%) too low, the 5 splittings on the surface 0.29 eV (31%) too low and the 3 recombinations 0.28 eV (22%) too high. In rev-vdW-DF2, 29 differences between them of over 0.2 eV (0.87 on average) were 58% off, and 86% had the right sign. So rev-vdW-DF2 missed our pass mark (0.2 eV and 25%, with differences under 50% off and 85% right in sign). RPBE met it. Trends between faces are barely tested. No measured case had a halogen, a precursor or a large ligand, or was on Mo or a silicide.", "A random 162 steps were searched again on PET-MAD alone, about three times as hard and from another seed. In rev-vdW-DF2 its top was over 0.1 eV lower (about 14% of a typical barrier) in 24, and that much higher in 11. Only 10 of the lower ones were converged saddles that lead to the products, and those were at most 0.5 eV lower.", "As a test of the program alone, VASP made r²SCAN+rVV10 single points on the same structures for 1099 steps of smaller fragments without spin. Its barriers differed from our DFT code's by a mean 0.004 eV (0.6% of their mean size), and by at most 0.03."], "outcome": "The top is a saddle that was converged on DFT's forces, with a negative curvature along its mode. DFT relaxations from its two sides gave the structures before and after it. Those could stop at 0.05 eV/Å, so either may be a shelf and no true minimum.", "top_above_the_reactants_eV": {"rev-vdW-DF2": 1.49, "r²SCAN+rVV10": 1.61, "optB88-vdW": 1.54, "RPBE": 1.58, "range": "0.12 eV, 8% of their mean size (0.12 eV without RPBE)"}, "reaction_energy_eV": {"rev-vdW-DF2": 0.69, "r²SCAN+rVV10": 0.78, "optB88-vdW": 0.67, "RPBE": 0.77, "range": "0.11 eV, 15% of their mean size (0.11 eV without RPBE)", "signs": "agree"}, "rates": {"about": "By transition-state theory, at kT/h over the highest in free energy of the top and the two sides, with no tunnelling, diffusion or count of equivalent paths. Where two fragments meet, a constant is per site, and is to be multiplied by both coverages. The adsorbate's atoms vibrate harmonically on a rigid slab, with imaginary modes and those under 50 cm⁻¹ raised to that, which understates the entropy of what is loosely bound.", "°C": [200, 300, 400], "forward": {"rev-vdW-DF2_zero_point_change_to_the_top_eV": -0.16, "rev-vdW-DF2_prefactor_over_the_top_at_300_°C_per_s": "8.7e+12", "log10_rate_constant_per_s": {"rev-vdW-DF2": [-1.3, 1.2, 3.0], "r²SCAN+rVV10": [-2.6, 0.2, 2.1], "optB88-vdW": [-1.8, 0.8, 2.7], "RPBE": [-2.3, 0.4, 2.3], "range": [1.3, 1.0, 0.9], "range_without_RPBE": [1.3, 1.0, 0.9]}}, "backward": {"rev-vdW-DF2_zero_point_change_to_the_top_eV": -0.04, "rev-vdW-DF2_prefactor_over_the_top_at_300_°C_per_s": "8.6e+12", "log10_rate_constant_per_s": {"rev-vdW-DF2": [4.9, 6.3, 7.3], "r²SCAN+rVV10": [4.5, 6.0, 7.1], "optB88-vdW": [4.1, 5.7, 6.8], "RPBE": [4.8, 6.3, 7.3], "range": [0.8, 0.6, 0.5], "range_without_RPBE": [0.8, 0.6, 0.5]}}}, "in_rev-vdW-DF2": {"apart": {"NH*": "N to 1 Ir and 1 Si", "H*": "H to 1 Ir", "N*": "N to 2 Ir and 1 Si"}, "along_the_path": {"before": {"eV_against_the_top_on_the_structures_mesh": -1.48, "parting_N1–H2_Å": 1.02, "bonded": "N to 2 Ir and 1 Si"}, "top": {"eV_against_the_top_on_the_structures_mesh": 0.0, "parting_N1–H2_Å": 1.63, "bonded": "N to 2 Ir and 1 Si; H to 1 Ir"}, "after": {"eV_against_the_top_on_the_structures_mesh": -0.74, "parting_N1–H2_Å": 2.87, "bonded": "N to 2 Ir and 1 Si; H to 2 Ir"}}, "at_the_top": {"bonds_to_the_slab_Å": {"N1–Si(s)": [1.75], "N1–Ir(s)": [2.08, 2.23], "H2–Ir(s)": [1.67]}, "bader_charge_e": -1.17, "bader_charges_e": {"N1": -1.26, "H2": 0.09}, "work_function_eV": {"clean": 4.95, "with_it": 5.0}, "d_band_centre_of_the_bonded_atoms_when_clean_eV": -2.11, "largest_move_of_a_slab_atom_Å": 0.39, "wavenumbers_cm-1": "1022i 375 412 513 605 1847", "structure_Å": "N1 0.00 0.00 0.78; H2 -0.41 1.58 0.79; Ir(s) -0.91 -0.90 -0.86; Ir(s) 0.59 1.70 -0.53; Si(s) 1.55 -0.67 0.29"}}, "run_times": ["a search for a fragment's poses with the learned potential PET-MAD (98 atoms): 111 s on 16 vCPUs (Intel Xeon).", "a search for a step's saddles with the learned potential PET-MAD (98 atoms): 678 s on 16 vCPUs (AMD EPYC).", "rev-vdW-DF2 search for a saddle and its ends in our DFT code, with the learned potential PET-MAD choosing the steps (98 atoms): 2,226 s on 16 vCPUs (Intel Xeon).", "rev-vdW-DF2 relaxation of a slab in our DFT code (96 atoms): 55 s on 16 vCPUs (AMD EPYC).", "rev-vdW-DF2 single point on a slab in our DFT code, with a search for lower electronic states, 3 runs (96 to 98 atoms): 24 to 529 s each on 16 vCPUs (AMD EPYC, Intel Xeon).", "r²SCAN+rVV10 single point on a slab in our DFT code, with a search for lower electronic states, 2 runs (96 to 98 atoms): 126 to 242 s each on 16 vCPUs (AMD EPYC, Intel Xeon).", "optB88-vdW single point on a slab in our DFT code, with a search for lower electronic states, 2 runs (96 to 98 atoms): 24 to 62 s each on 16 vCPUs (AMD EPYC).", "RPBE single point on a slab in our DFT code, with a search for lower electronic states, 2 runs (96 to 98 atoms): 22 to 28 s each on 16 vCPUs (AMD EPYC).", "searches for saddles and their ends with a learned potential, and not DFT (98 atoms): 5 s on one shared H100.", "rev-vdW-DF2 force constants of an adsorbate by finite differences in our DFT code (98 atoms): 215 s on 16 vCPUs (AMD EPYC)."]}